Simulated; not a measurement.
{"formula": "Ba2BiIr3O12", "space_group": "C2/m", "property": "electric field gradients and quadrupole couplings", "method": {"name": "r²SCAN", "program": "dft", "known_error": "These runs use the DFT code's usual PAW data, as the ground state did."}, "notes": ["Spin–orbit coupling is left out, which can move the gradients at and beside Bi and Ir. In our tests it moved some heavy elements' by next to nothing, and Bi's in Bi₂Se₃ by over half.", "The gradients are those of the magnetic state, whose order, uneven filling of the orbitals or slight distortion can give a site a gradient or an asymmetry that the structure's symmetry forbids. Where it makes a site's atoms differ, the largest is given. An NQR line leaves out the hyperfine field of that order, which would split it.", "The gradient at Ir depends on how its open d shell is filled, which spin–orbit coupling, left out here, can change. In our tests on four salts of Fe with nearly degenerate d orbitals, the splittings were mostly 1.6 to 3 times too large.", "The remaining notes are on the crystal's structure and ground state.", "Without a U, r²SCAN can turn an insulating oxide or halide with moments into a metal.", "The magnetic orders were compared without spin–orbit coupling, which is strong on Ir, and can change which is lowest.", "r²SCAN can give a metal moments that are too large, or that the real one lacks, and can choose the wrong order."], "caution": "Some of these results are doubtful; see the notes after them.", "structure": {"cell": {"a": 12.221, "b": 6.993, "c": 7.278, "beta": 125.68}, "sites": [["Ba", "4i", 0.3984, 0, 0.6557], ["Bi", "2a", 0, 0, 0], ["Ir", "2c", 0, 0, 0.5], ["Ir", "4e", 0.25, 0.25, 0], ["O", "4i", 0.1012, 0, 0.3664], ["O", "4i", 0.2228, 0, 0.077], ["O", "8j", 0.1091, 0.3051, 0.0277], ["O", "8j", 0.1167, 0.2142, 0.6792]], "relaxed_in": "r²SCAN", "starting_structure": "a calculated one from the Alexandria database"}, "values": {"sites": {"Ba": {"Vzz_1e21_V_per_m2": -10.7, "asymmetry": 0.08, "isotope": "137Ba", "quadrupole_coupling_size_MHz": 61.0, "highest_NQR_line_MHz": 30.5}, "Bi": {"Vzz_1e21_V_per_m2": -29.8, "asymmetry": 0.04, "Vzz_axis": "towards a neighbouring O", "isotope": "209Bi", "quadrupole_coupling_size_MHz": 304, "highest_NQR_line_MHz": 50.7}, "Ir1": {"Vzz_1e21_V_per_m2": 17.4, "asymmetry": 0.44, "isotope": "191Ir", "quadrupole_coupling_size_MHz": 343, "highest_NQR_line_MHz": 177}, "Ir2": {"Vzz_1e21_V_per_m2": -14.6, "asymmetry": 0.74, "isotope": "191Ir", "quadrupole_coupling_size_MHz": 288, "highest_NQR_line_MHz": 157}, "O1": {"Vzz_1e21_V_per_m2": -8.57, "asymmetry": 0.88, "isotope": "17O", "quadrupole_coupling_size_MHz": 5.3, "highest_NQR_line_MHz": 1.43}, "O2": {"Vzz_1e21_V_per_m2": 6.75, "asymmetry": 0.71, "isotope": "17O", "quadrupole_coupling_size_MHz": 4.18, "highest_NQR_line_MHz": 1.16}, "O3": {"Vzz_1e21_V_per_m2": -5.75, "asymmetry": 0.79, "isotope": "17O", "quadrupole_coupling_size_MHz": 3.56, "highest_NQR_line_MHz": 0.975}, "O4": {"Vzz_1e21_V_per_m2": 8.68, "asymmetry": 0.14, "isotope": "17O", "quadrupole_coupling_size_MHz": 5.37, "highest_NQR_line_MHz": 1.61}}}, "ground_state": {"method": "r²SCAN", "program": "dft", "energy_above_hull_meV_per_atom": 39, "magnetic_order": "antiferromagnetic"}, "notes_on_the_results": {"notes": ["The gradients are for atoms at rest. Vzz is the tensor's principal value of largest size. A coupling is the size of eQVzz/h, for the isotope's tabulated quadrupole moment Q (Stone, IAEA, INDC(NDS)-0833, 2021, and for Bi arXiv:2503.19488). A site's number counts its element's sites in the structure's order.", "By Löwdin's projections in the DFT code, Bi's p orbital along the axis of Vzz holds 0.54 electrons, and the two across it 0.55 each on average. These counts move charge from anions to cations, so they compare only between sites with like neighbours, and to about 0.03 electron. In our tests an imbalance of under 0.2 electron followed the gradient poorly.", "The gradient at Ir1 and Ir2 is less sure than the known error says.", "At Ba, Ir1, Ir2, O1, O2, O3 and O4, a coarser mesh of k-points may change the gradient by up to a quarter, or by 0.04 × 10²¹ V/m² where it is small.", "Where the asymmetry is near 1, Vzz's sign and axis say little.", "The remaining notes are on the crystal's structure and ground state.", "The crystal's relaxation began in space group R-3m with 18 atoms in the primitive cell, and didn't keep that symmetry."]}, "run_times": {"this_property": ["r²SCAN single point with electric field gradients (36 atoms, 240 k-points, spin-polarised): 3.6 min on 16 vCPUs (Intel Xeon).", "r²SCAN single point with electric field gradients on a coarser k-mesh as a check (36 atoms, 108 k-points, spin-polarised): 74 s on 16 vCPUs (Intel Xeon).", "r²SCAN single point (36 atoms, 196 k-points, spin-polarised): 96 s on 16 vCPUs (AMD EPYC).", "Together these used 1.7 vCPU-hours."]}}